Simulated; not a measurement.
{"formula": "Co8Au", "space_group": "I4/mmm", "property": "orbital make-up of the electronic states", "method": {"name": "r²SCAN, with Löwdin's projections of the states", "program": "our DFT code", "known_error": "In our tests on 61 crystals, our DFT code and VASP agreed within 0.05 eV on a centre and 1 point on a share nine times in ten, but another choice of orbitals often changes a share by 10 to 60% of itself, and typically moves a centre by 0.1 eV, or by 0.3 for an early metal's d and 0.7 for a metal's p."}, "notes": ["Our DFT code projects the states on free atoms' orbitals, made orthogonal by Löwdin's method, and our own script averages over energy, so counts and shares are approximate.", "A shell's centre is the mean energy of the middle 80% of its filled states, over all its element's atoms, and its marks are the means around their 10% and 90% points. Its count includes its share of the bonds, so a formally empty shell has one too.", "Energies are from the Fermi level, and states are counted down to −12 eV. A shell may have gaps between its marks, so its centre is a mean and needn't be a level. Weight in a distant band can pull a mark far out, and the centre too.", "Densities of states are of both spins, and are converged to about 5%, except beside narrow peaks and in dips. Those at the Fermi level are averaged over about 0.1 eV, so beside a steep edge they take in its tail.", "The rest of the states lies in shells that aren't named, such as most elements' outer s, or in no orbital, as between the atoms. Most metals' empty p shells aren't projected on, so their neighbours' counts and shares take in part of that weight.", "These states are calculated without spin–orbit coupling, which would split Au 5d.", "The remaining notes are on the crystal's structure and ground state.", "r²SCAN puts the magnetic metals Cr, Fe and Co too low in energy beside many of their compounds, so one that has been made can seem unstable, most of all where that element is among its competing phases.", "r²SCAN can give a metal moments that are too large, or that the real one lacks, and can choose the wrong order."], "values": {"filled_shells": {"Co 3d": {"electrons_per_atom": 7.8, "centre_eV": -2.79, "lower_mark_eV": -5.0, "upper_mark_eV": -0.9}, "Au 5d": {"electrons_per_atom": 9.6, "centre_eV": -5.7, "lower_mark_eV": -6.8, "upper_mark_eV": -2.7}}, "states_at_the_fermi_level_per_eV_per_atom": 0.64, "mean_states_per_eV_per_atom_in_ranges_from_the_fermi_level": {"−1.5 to 0 eV": 1.0, "−0.3 to 0 eV": 0.74, "0 to 0.3 eV": 0.7, "0 to 1.5 eV": 1.12}, "shares_at_the_fermi_level_percent": {"Co 3d": 82, "Au 5d": 2, "the rest": 16}, "states_at_the_fermi_level_per_eV_per_atom_of_its_element": {"Co 3d": 0.59, "Au 5d": 0.14}}, "structure": {"cell": {"a": 7.639, "c": 3.572}, "sites": [["Co", "8h", 0.3229, 0.3229, 0], ["Co", "8i", 0.3415, 0, 0], ["Au", "2a", 0, 0, 0]], "relaxed_in": "r²SCAN", "starting_structure": "a calculated one from the Alexandria database"}, "ground_state": {"method": "r²SCAN", "program": "our DFT code", "energy_above_hull_meV_per_atom": 91, "magnetic_order": "ferromagnetic"}, "notes_on_the_results": {"notes": ["Within 1.5 eV of the Fermi level the density of states, per eV and atom and averaged over about 0.1 eV, is highest (1.87) at +1.00 eV. It stays above half of that from +0.43 to +1.33 eV. Within 1.5 eV of the Fermi level it is lowest (0.64) at the Fermi level."]}, "run_times": {"this_property": ["Our DFT code, r²SCAN single point with density of states (9 atoms, 11×11×11 k-mesh, 20×20×20 k-mesh for the density of states, spin-polarised): 68 s on 16 vCPUs (AMD EPYC)."]}}